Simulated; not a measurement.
{"formula": "KMgCl3", "space_group": "Pnma", "property": "band gap", "method": {"name": "HSE06, without phonons or spin–orbit coupling, but for the values that name the coupling", "program": "dft"}, "structure": {"cell": {"a": 7.016, "b": 9.9, "c": 6.936}, "sites": [["K", "4c", 0.0436, 0.25, 0.4894], ["Mg", "4a", 0, 0, 0], ["Cl", "4c", 0.4944, 0.25, 0.5588], ["Cl", "8d", 0.2114, 0.5299, 0.7109]], "relaxed_in": "r²SCAN", "starting_structure": "a calculated one from the Materials Project"}, "values": {"band_gap_eV": 6.13, "gap_type": "direct", "valence_top_at": "Γ", "conduction_bottom_at": "Γ", "least_direct_gap_eV": 6.13, "band_gap_with_spin_orbit_eV": 6.12}, "ground_state": {"method": "r²SCAN", "program": "dft", "energy_above_hull_meV_per_atom": 9, "band_gap_eV": 5.59, "magnetic_order": "none"}, "notes_on_the_results": {"notes": ["The gap with spin–orbit coupling is HSE06's, less the 0.01 eV that the coupling takes from the gap in r²SCAN on this structure.", "The remaining notes are on the crystal's structure and ground state.", "The crystal lies 9 meV per atom above another structure of this formula, one from Alexandria in space group Pnma too but with its atoms arranged differently."], "on_the_method": {"known_error": "In our tests on 19 halides to which it gave over 6 eV, HSE06 was 2 eV narrower than the measured gap on average."}}, "run_times": {"this_property": ["HSE06 single point with band energies (20 atoms, 18 k-points, bands at 8 k-points): 39 s on 16 vCPUs (AMD EPYC).", "r²SCAN+SOC single point with band energies (20 atoms, 24 k-points, with a search for the band edges over many further k-points): 23 s on 16 vCPUs (AMD EPYC).", "Together these used 17 vCPU-minutes.", "Of these, the runs added for a study of the band edges with spin–orbit coupling (methods run: r²SCAN+SOC) used 6.1 vCPU-minutes.", "A calculation may also rest on runs that weren't added for it."]}}